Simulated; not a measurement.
{"formula": "LiHF2", "space_group": "R-3m", "property": "refractive index and optical absorption", "method": {"name": "r²SCAN by independent particles, moved to HSE06's gap, without excitons, local fields, phonons or spin–orbit coupling", "program": "dft", "known_error": "In our tests on 54 crystals with direct gaps over 1.2 eV, it missed the refractive index measured below the gap by 3% on average, while Abbe numbers were about a quarter too high, and absorption near the edge was often only half the measured."}, "notes": ["The onsets rest on HSE06's gap, which is too narrow in such halides, and leave out excitons, which lower a real edge and so take back part of that error. In our tests on five, that gap lay from 1.5 eV under the measured edge of absorption to 0.3 above it.", "The remaining notes are on the crystal's structure and ground state.", "The gap of a halide in r²SCAN is typically 25 to 35% too narrow, by our tests."], "values": {"refractive_index_at_long_wavelengths": 1.35, "electronic_permittivity": 1.83, "refractive_index_at_589_nm": 1.36, "refractive_index_at_589_nm_by_polarisation": {"across c": 1.33, "along c": 1.42}, "birefringence_at_long_wavelengths": 0.09, "birefringence_at_589_nm": 0.092, "abbe_number": 140, "onset_of_direct_absorption_at_1_per_μm_eV": 10.73, "onset_above_band_gap_eV": 0.05, "onset_of_direct_absorption_at_10_per_μm_eV": 11.12, "direct_absorption_at_589_nm_per_μm": 0, "efficiency_of_an_ideal_solar_cell_0.5_μm_thick_by_direct_absorption_percent": 0.0}, "measured": ["Measured: refractive index 1.319 (at 589 nm, middle principal value).", "Measured: refractive index 1.408 (at 589 nm, greatest principal value)."], "structure": {"cell": {"a": 2.959, "c": 13.106}, "sites": [["Li", "3a", 0, 0, 0], ["H", "3b", 0, 0, 0.5], ["F", "6c", 0, 0, 0.4134]], "relaxed_in": "r²SCAN", "starting_structure": "a calculated one from the Materials Project"}, "ground_state": {"method": "r²SCAN", "program": "dft", "energy_above_hull_meV_per_atom": 0, "magnetic_order": "none"}, "notes_on_the_results": {"notes": ["Every transition is moved up by 1.39 eV, which makes the least direct gap 10.72 eV, as in HSE06. The band gap in HSE06 is 10.68 eV, and without phonons nothing is absorbed between the two.", "The transition across r²SCAN's least direct gap, at Γ, is allowed: its Kane energy 2|p|²/m is 3.20 eV, as a mean over polarisations (0.00 across c and 9.6 along c).", "Some polarisation reaches 1 per μm at 10.72 eV, and at 10.91 eV all of them do, a spread of 0.19 eV. By axis, it is first reached at 10.91 eV across c and 10.72 eV along c.", "Up to 18 eV, the mean ε₂, smoothed, has peaks of 1.3 at 15.0 eV and 1.4 at 17.4 eV."]}, "run_times": {"this_property": ["HSE06 single point with band energies (4 atoms, 196 k-points, bands at 3 k-points): 5 s on 16 vCPUs (AMD EPYC).", "r²SCAN single point with independent-particle optics, 2 runs (4 atoms, 500 k-points): 3 s (1 k-point for the optics, 9 empty bands) and 9 s (12 empty bands) on 4 vCPUs (AMD EPYC).", "Together these used 2.1 vCPU-minutes."]}}